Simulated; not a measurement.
{"formula": "CoAsO4", "space_group": "Imma", "property": "band gap", "method": {"name": "HSE06, without phonons or spin–orbit coupling, but for the values that name the coupling", "program": "dft", "known_error": "In our tests on eight compounds of Cr, Fe, Co or Ni without moments, HSE06's gap was always wider than the measured one, by 0.5 to 2.3 eV, about as much as it lay above plain r²SCAN's."}, "notes": ["If this gap lies between the filled and the empty d levels of Co, HSE06 may overstate it, since in pyrite it sets such levels over 1 eV farther apart than GW does (Zhang and Jiang, 2021, Front. Chem. 9, 747972).", "HSE06's band edges were sought on its k-mesh, at points where the ground state's bands lie at or near their edges, and where its own levels pointed to a narrower gap. So a place that symmetry doesn't fix is usually taken from those bands, and is only rough.", "Coordinates of k are in the reciprocal axes of the conventional cell."], "caution": "The crystal's structure or ground state is in some doubt; see the notes after the results.", "structure": {"cell": {"a": 5.643, "b": 5.616, "c": 7.886}, "sites": [["Co", "4c", 0.25, 0.25, 0.25], ["As", "4a", 0, 0, 0], ["O", "8h", 0, 0.0236, 0.2282], ["O", "8i", 0.2238, 0.25, 0.0076]], "relaxed_in": "r²SCAN+U (U = 2.3 eV on Co)", "starting_structure": "a calculated one from the Alexandria database"}, "values": {"band_gap_eV": 4.19, "gap_type": "indirect", "valence_top_at": "near k = (0.47, 0.25, 0.5)", "conduction_bottom_at": "zone-boundary point k = (0, 0, 1)", "least_direct_gap_eV": 4.53, "least_direct_gap_at": "near k = (0.42, 0.53, 0.06)", "band_gap_with_spin_orbit_eV": 4.19}, "ground_state": {"method": "r²SCAN+U", "program": "dft", "energy_above_hull_meV_per_atom": 86, "band_gap_eV": 2.82, "magnetic_order": "none"}, "notes_on_the_results": {"notes": ["Spin–orbit coupling doesn't change the gap in r²SCAN on this structure, and so is taken not to change HSE06's.", "The remaining notes are on the crystal's structure and ground state.", "Another structure of this formula, one built by analogy with a form of RhAsO₄, in space group I4_1md, lies 57 meV per atom below the crystal."]}, "run_times": {"this_property": ["HSE06 single point with band energies (12 atoms, 4×4×4 k-mesh, bands at 4 k-points): 15 s on 16 vCPUs (Intel Xeon).", "r²SCAN single point, 2 runs (12 atoms): 6 s (4×4×4 k-mesh) and 10 s (300 k-points) on 4 vCPUs (Intel Xeon).", "r²SCAN single point with band energies, 2 runs (12 atoms, 4×4×4 k-mesh): 6 s (bands at 21 k-points) and 11 s (bands at 96 k-points) on 4 vCPUs (Intel Xeon).", "r²SCAN+SOC single point with band energies (12 atoms, 4×4×4 k-mesh, with a search for the band edges over many further k-points): 7 s on 16 vCPUs (Intel Xeon).", "Together these used 8.1 vCPU-minutes.", "Of these, the runs added for a hybrid functional (methods run: HSE06) used 4.0 vCPU-minutes.", "Of these, the runs added for a study of the band edges with spin–orbit coupling (methods run: r²SCAN, r²SCAN+SOC) used 4.1 vCPU-minutes.", "A calculation may also rest on runs that weren't added for it."]}}